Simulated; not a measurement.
{"formula": "Rb2B10O14(OH)4·H2O", "space_group": "P-1", "property": "relaxed structure and formation energy", "method": {"name": "r²SCAN", "program": "dft", "known_error": "On oxides and halides in our tests, it missed measured formation enthalpies by 0.07 eV per atom and volumes by 1% on average. Its competing phases and elements may have used any of our builds. Put on one zero, their energies agreed within 0.13 meV per atom in nine of ten, but about one magnetic run in fifty ended in another state."}, "notes": ["The hull is built from a list of measured and predicted phases of these elements, in the same method. Most of those were relaxed by a learned potential and then loosely by DFT, which in a few left the potential's cell as it was.", "A label such as Rb1 counts that element's sites, in the structure's order.", "The formation energy is relative to bcc Rb, H₂ molecules, α-rhombohedral B and O₂ molecules.", "Our list of phases has no other structure of this formula, so none was compared.", "The gap in r²SCAN is typically 20 to 30% too narrow, by our tests."], "caution": "Some of these results are doubtful; see the notes after them.", "values": {"formation_energy_eV_per_atom": -2.232, "energy_above_hull_meV_per_atom": 0, "cohesive_energy_eV_per_atom": 5.78, "band_gap_eV": 6.59, "gap_is_direct": false, "least_direct_gap_eV": 6.64, "density_g_per_cm3": 2.45, "volume_Å3_per_atom": 10.79, "magnetic_order": "none", "dimensions_of_bonding": 3, "is_polar": false, "nearest_neighbours_Å": {"H–O": 0.97, "B–O": 1.34, "Rb–O": 2.76}, "neighbours": {"Rb1": "10 O at 2.76 to 3.52 Å [1 more O at 3.77 Å]", "Rb2": "12 O at 2.94 to 3.76 Å [1 more O at 3.88 Å]", "H1, H2, H3 and H5": "1 O at 0.98 to 1.00 Å, facing 1 O at 1.61 to 1.72 Å (O–H···O 158 to 176°)", "H4": "1 O at 0.97 Å, facing 1 O at 2.16 Å (O–H···O 148°)", "H6": "1 O at 0.97 Å, facing 1 O at 1.90 Å (O–H···O 154°)", "B1, B2, B4, B5, B6, B7, B8 and B9": "3 O at 1.34 to 1.39 Å", "B3 and B10": "4 O at 1.47 to 1.48 Å", "O1, O10, O11 and O14": "2 B at 1.35 to 1.47 Å (118 to 132° apart) and 1 Rb at 2.95 to 3.18 Å", "O2, O6, O12 and O13": "2 B at 1.34 to 1.47 Å (122 to 124° apart) and 2 Rb at 3.00 to 3.22 Å", "O3 and O9": "1 H at 0.97 to 1.00 Å and 1 B at 1.36 to 1.37 Å", "O4 and O18": "2 B at 1.35 to 1.48 Å (123° apart)", "O5": "2 H at 0.98 Å (106° apart) and 1 Rb at 3.01 Å", "O7, O15, O16 and O17": "2 B at 1.35 to 1.48 Å (118 to 123° apart) and 1 Rb at 3.34 to 3.68 Å", "O8 and O19": "1 H at 0.97 to 0.98 Å, 1 B at 1.36 Å and 1 Rb at 2.76 to 2.94 Å"}, "shortest_distances_of_other_pairs_Å": {"Rb–B": 3.47}, "lowest_mixture_of_other_formulas": [{"formula": "RbB5O7(OH)2·H2O", "space_group": "P2_1/c", "share_of_atoms": 0.811, "formation_energy_eV_per_atom": -2.145, "structure_is_by_analogy": true}, {"formula": "RbB5O8", "space_group": "Pbca", "share_of_atoms": 0.189, "formation_energy_eV_per_atom": -2.593, "structure_is_from": "the Materials Project"}], "energy_above_that_mixture_meV_per_atom": -3}, "measured": ["Measured: volume 10.92 Å³/atom (diffraction)."], "structure": {"cell": {"a": 7.607, "b": 9.252, "c": 12.003, "alpha": 99.04, "beta": 106.35, "gamma": 91.24}, "sites": [["Rb", "2i", 0.0135, 0.4514, 0.2431], ["Rb", "2i", 0.4113, 0.2302, 0.7103], ["H", "2i", 0.0616, 0.8107, 0.5951], ["H", "2i", 0.0966, 0.9424, 0.7826], ["H", "2i", 0.1302, 0.3808, 0.5021], ["H", "2i", 0.2356, 0.1113, 0.1298], ["H", "2i", 0.2375, 0.8215, 0.7809], ["H", "2i", 0.3608, 0.9175, 0.0262], ["B", "2i", 0.0793, 0.8357, 0.4354], ["B", "2i", 0.0822, 0.1455, 0.972], ["B", "2i", 0.0962, 0.8361, 0.2329], ["B", "2i", 0.1331, 0.6707, 0.0588], ["B", "2i", 0.2732, 0.0191, 0.4025], ["B", "2i", 0.318, 0.554, 0.5606], ["B", "2i", 0.3229, 0.454, 0.0578], ["B", "2i", 0.4563, 0.2479, 0.4006], ["B", "2i", 0.4925, 0.7454, 0.9717], ["B", "2i", 0.4985, 0.6454, 0.7672], ["O", "2i", 0.0065, 0.7411, 0.9814], ["O", "2i", 0.0163, 0.7838, 0.3182], ["O", "2i", 0.0158, 0.7665, 0.51], ["O", "2i", 0.0495, 0.1053, 0.8546], ["O", "2i", 0.1179, 0.8503, 0.7369], ["O", "2i", 0.1749, 0.7122, 0.176], ["O", "2i", 0.2012, 0.9585, 0.4801], ["O", "2i", 0.2001, 0.4531, 0.4769], ["O", "2i", 0.2092, 0.0744, 0.0459], ["O", "2i", 0.2054, 0.5523, 0.006], ["O", "2i", 0.2411, 0.9539, 0.2894], ["O", "2i", 0.3464, 0.556, 0.6779], ["O", "2i", 0.3729, 0.4543, 0.1745], ["O", "2i", 0.3833, 0.1459, 0.4503], ["O", "2i", 0.3828, 0.3528, 0.9812], ["O", "2i", 0.4041, 0.2558, 0.2844], ["O", "2i", 0.4093, 0.6552, 0.5194], ["O", "2i", 0.4236, 0.7369, 0.8536], ["O", "2i", 0.444, 0.8436, 0.0532]], "relaxed_in": "r²SCAN", "before_relaxation": {"source": "a calculated one from the Materials Project", "space_group": "P-1", "cell": {"a": 7.72, "b": 9.328, "c": 12.27, "alpha": 99.19, "beta": 105.94, "gamma": 91.59}, "sites": [["Rb", "2i", 0.0126, 0.4494, 0.2449], ["Rb", "2i", 0.4248, 0.2387, 0.707], ["H", "2i", 0.0784, 0.8077, 0.5891], ["H", "2i", 0.1282, 0.9453, 0.7725], ["H", "2i", 0.129, 0.3809, 0.5032], ["H", "2i", 0.2306, 0.112, 0.1267], ["H", "2i", 0.2709, 0.8258, 0.7735], ["H", "2i", 0.3638, 0.9147, 0.0213], ["B", "2i", 0.0773, 0.8337, 0.43], ["B", "2i", 0.0834, 0.1462, 0.9706], ["B", "2i", 0.0891, 0.8364, 0.2302], ["B", "2i", 0.1315, 0.6713, 0.06], ["B", "2i", 0.2693, 0.0184, 0.3963], ["B", "2i", 0.3204, 0.5528, 0.5635], ["B", "2i", 0.324, 0.4575, 0.0599], ["B", "2i", 0.4557, 0.2468, 0.3954], ["B", "2i", 0.4915, 0.7402, 0.9695], ["B", "2i", 0.4999, 0.6409, 0.768], ["O", "2i", 0.007, 0.7411, 0.984], ["O", "2i", 0.0105, 0.7825, 0.3145], ["O", "2i", 0.0205, 0.7633, 0.5056], ["O", "2i", 0.0548, 0.1055, 0.855], ["O", "2i", 0.1651, 0.8649, 0.7233], ["O", "2i", 0.1693, 0.7124, 0.1755], ["O", "2i", 0.1989, 0.9567, 0.4726], ["O", "2i", 0.2005, 0.4548, 0.4799], ["O", "2i", 0.2075, 0.0758, 0.044], ["O", "2i", 0.2072, 0.5546, 0.0092], ["O", "2i", 0.2337, 0.9544, 0.2842], ["O", "2i", 0.3518, 0.5494, 0.6787], ["O", "2i", 0.3711, 0.4569, 0.175], ["O", "2i", 0.3812, 0.1442, 0.4431], ["O", "2i", 0.3864, 0.358, 0.9847], ["O", "2i", 0.4045, 0.257, 0.2814], ["O", "2i", 0.4111, 0.6566, 0.5251], ["O", "2i", 0.4214, 0.7287, 0.8528], ["O", "2i", 0.4467, 0.8418, 0.0492]]}}, "notes_on_the_results": {"notes": ["DFT reaches this structure both by itself and after a learned potential has taken the relaxation's first steps. No distortion of lower symmetry was looked for, except any that an order of spins or orbitals brings, so the crystal may be unstable against one.", "The crystal's relaxation moved far from the starting structure.", "Through its 3 to 4 O, each B shares corners with 2 to 4 B (B–O–B 118 to 132°). That count leaves out Rb.", "The relaxed crystal is itself among the listed phases, one from the Materials Project, and the Materials Project or the COD lists a sample in its space group.", "No moments survive from a start with parallel spins.", "The band gap is indirect, from the zone-boundary point k = (0.5, 0, 0) to Γ. The least direct gap lies at Γ. Here k is in the reciprocal axes of the conventional cell."]}, "run_times": {"relaxation_and_ground_state": ["The learned potential PET-MAD, first guess at the structure, which DFT may not use (74 atoms): 46 s on 4 vCPUs (AMD EPYC).", "r²SCAN single point, 3 runs (74 atoms): from 18 s (12 k-points, spin-polarised) to 30 s (60 k-points) on 16 vCPUs (AMD EPYC), summing to 66 s.", "r²SCAN relaxation, 2 runs (74 atoms, 12 k-points, 8 steps): 24 to 25 s each on 16 vCPUs (AMD EPYC).", "r²SCAN single point with band energies, 2 runs (74 atoms, 12 k-points): 18 s (bands at 15 k-points) and 51 s (bands at 83 k-points) on 16 vCPUs (AMD EPYC).", "Together these used 52 vCPU-minutes."]}}